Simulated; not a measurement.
{"series": "Knocking Mo, kicked with all its shared ligands, off a monolayer of MoS₂, along the normal, after a modification (S replaced by 2 O)", "what_changes": "the coverage, and with it the site", "about": "These values are gathered from the members' own records, and the series may have further members that aren't given here. A pair of members is compared in the methods that have both. The methods disagree on it if two put it in opposite orders, each by more than any stated margin, and it's otherwise too close to tell if one is within that margin. Signs are counted likewise. A percentage is null where the mean size is within the margin. Agreement between methods doesn't show that they're right.", "quantities": [{"quantity": "the least kick that takes it off, in eV", "methods_and_checks": ["Molecular dynamics in r²SCAN in VASP, on few k-points, with each threshold found to within 3%. Where surfaces are compared, each has one site, chosen for its few bonds to the host, and beside a foreign atom if any is. It needn't be the easiest site. A group's atoms all get the same velocity, and the threshold for a recoil of just one of them could be quite different. A sample was searched again in other functionals. Three thresholds in r²SCAN were checked against electron-beam damage. A threshold's largest part is the energy to free an atom, which was checked by 24 elements' cohesive energies, without zero-point or spin–orbit terms. In r²SCAN those are a mean of 0.36 eV (6%) off, and the differences between elements 0.51 eV (25%), of which 94% have the right sign. The three thresholds meet the marks that were set beforehand, and those differences miss theirs, of 20%. Neither check has a surface of this sort, so it's unchecked."], "members": [{"member": "4 in the cell, or 2.9 per nm²: MoO₄ from atom 42, with 6 bonds to Mo and S", "note": "MoO₅S leaves. Its own record lists doubts.", "r²SCAN": 7.83}, {"member": "8 in the cell, or 5.7 per nm²: MoO₃ from atom 31, with 8 bonds to Mo and S", "note": "MoO₆S leaves. Its own record lists doubts.", "r²SCAN": 12.8}, {"member": "12 in the cell, or 8.6 per nm²: MoO₄ from atom 26, with 10 bonds to Mo and S", "note": "MoO₂ leaves. Its own record lists doubts.", "r²SCAN": 17.9}, {"member": "16 in the cell, or 11.5 per nm²: MoO₄ from atom 16, with 5 bonds to Mo and O", "note": "MoO₃ leaves. Its own record lists doubts.", "r²SCAN": 23.4}]}, {"quantity": "the frozen removal energy, in eV", "methods_and_checks": ["In VASP, on few k-points. The energy to take the kicked atoms far away with every atom frozen, theirs and the slab's, as single points on the r²SCAN structure. The slab and the free atoms are each neutral, and each the lowest that a few starting spins led to. The other methods start from r²SCAN's electronic states, and only rVV10 has long-range dispersion. Nothing relaxes, so it's more than a desorption energy. It can't be measured."], "members": [{"member": "4 in the cell, or 2.9 per nm²: MoO₄ from atom 42, with 6 bonds to Mo and S", "note": "Its own record lists doubts.", "r²SCAN": 10.03, "r²SCAN+rVV10": 10.59, "PBEsol": 10.37, "RPBE": 7.81, "HSE06": 9.79}, {"member": "8 in the cell, or 5.7 per nm²: MoO₃ from atom 31, with 8 bonds to Mo and S", "note": "Its own record lists doubts.", "r²SCAN": 17.89, "r²SCAN+rVV10": 18.51, "PBEsol": 18.69, "RPBE": 15.19, "HSE06": 17.61}, {"member": "12 in the cell, or 8.6 per nm²: MoO₄ from atom 26, with 10 bonds to Mo and S", "note": "Its own record lists doubts.", "r²SCAN": 16.28, "r²SCAN+rVV10": 16.97, "PBEsol": 16.93, "RPBE": 13.29, "HSE06": 15.72}, {"member": "16 in the cell, or 11.5 per nm²: MoO₄ from atom 16, with 5 bonds to Mo and O", "note": "Its own record lists doubts.", "r²SCAN": 16.03, "r²SCAN+rVV10": 16.58, "PBEsol": 16.28, "RPBE": 13.58, "HSE06": 15.51}], "agreement": {"margin": 0.1, "all methods": {"on_each_member's_sign": {"agree": 4, "disagree": 0}, "on_each_pair's_order": {"agree": 5, "disagree": 1}}, "r²SCAN+rVV10 against r²SCAN": {"on_each_member's_sign": {"agree": 4, "disagree": 0}, "on_each_pair's_order": {"agree": 6, "disagree": 0}, "mean_difference": 0.605, "mean_absolute_difference_as_percent_of_the_mean_size": 4.0, "mean_absolute_difference_in_changes_between_members_as_percent_of_their_mean_size": 2.0}, "PBEsol against r²SCAN": {"on_each_member's_sign": {"agree": 4, "disagree": 0}, "on_each_pair's_order": {"agree": 6, "disagree": 0}, "mean_difference": 0.51, "mean_absolute_difference_as_percent_of_the_mean_size": 3.4, "mean_absolute_difference_in_changes_between_members_as_percent_of_their_mean_size": 8.2}, "RPBE against r²SCAN": {"on_each_member's_sign": {"agree": 4, "disagree": 0}, "on_each_pair's_order": {"agree": 5, "disagree": 1}, "mean_difference": -2.59, "mean_absolute_difference_as_percent_of_the_mean_size": 17.2, "mean_absolute_difference_in_changes_between_members_as_percent_of_their_mean_size": 10.7}, "HSE06 against r²SCAN": {"on_each_member's_sign": {"agree": 4, "disagree": 0}, "on_each_pair's_order": {"agree": 6, "disagree": 0}, "mean_difference": -0.4, "mean_absolute_difference_as_percent_of_the_mean_size": 2.7, "mean_absolute_difference_in_changes_between_members_as_percent_of_their_mean_size": 5.0}}}]}